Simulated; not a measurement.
{"formula": "SrFe4Si6", "space_group": "I-42m", "property": "magnetic ground state among collinear orders", "method": {"name": "r²SCAN", "program": "dft", "known_error": "On metals of V to Ni other than oxides and halides in our tests, it told rightly whether a magnet has a net moment or is an antiferromagnet in 82 of 96, made strong magnets' net moments 14% too large on average, and gave moments to 13 of 22 that have no magnetic order. Its competing phases and elements may have used any of our builds. Put on one zero, their energies agreed within 0.13 meV per atom in nine of ten, but about one magnetic run in fifty ended in another state."}, "notes": ["The moments are spins alone, and a site's is that within a sphere whose radius is about 0.4 of its atom's shortest bond.", "r²SCAN puts the magnetic metals Cr, Fe and Co too low in energy beside many of their compounds, so one that has been made can seem unstable, most of all where that element is among its competing phases.", "Plain r²SCAN's moments in the antiferromagnetic metals that we tested were about right where the measured ones are large, but 1 to 2 μB too high where those are about 2 μB or less. Plain r²SCAN also gives moments, small or large, to many metals that have no magnetic order."], "caution": "Some of these results are doubtful; see the notes after them.", "structure": {"cell": {"a": 6.142, "c": 8.439}, "sites": [["Sr", "2a", 0, 0, 0], ["Fe", "8i", 0.1569, 0.1569, 0.4094], ["Si", "4c", 0, 0.5, 0], ["Si", "8i", 0.1877, 0.1877, 0.6991]], "relaxed_in": "r²SCAN", "starting_structure": "a guess, made by putting other elements into a known structure and scaling its cell"}, "values": {"magnetic_order": "antiferromagnetic", "kind_of_order_is_decided_in_this_method": true, "net_moment_μB_per_formula_unit": 0.0, "site_moments_μB": {"Fe": [1.18, -1.18]}, "list_of_orders": [{"order": "the ground state's order (spins opposed in half of the Fe–Fe pairs at 2.45 Å, all at 2.70 Å and half at 4.22 Å)", "energy_meV_per_magnetic_atom": -27}, {"order": "spins opposed in none of the Fe–Fe pairs at 2.45 Å, none at 2.70 Å and half at 4.22 Å", "energy_meV_per_magnetic_atom": -26}, {"order": "spins opposed in all of the Fe–Fe pairs at 2.70 Å (1.3 μB on only half of the Fe)", "energy_meV_per_magnetic_atom": -14.1}, {"order": "parallel spins (0.2 to 1.0 μB on Fe)", "energy_meV_per_magnetic_atom": -1.3}, {"order": "parallel spins (0.6 μB on Fe)", "energy_meV_per_magnetic_atom": 0}, {"order": "spins opposed in all of the Fe–Fe pairs at 2.45 Å, none at 2.70 Å and all at 4.22 Å", "energy_meV_per_magnetic_atom": 6.9}]}, "ground_state": {"method": "r²SCAN", "program": "dft", "energy_above_hull_meV_per_atom": 224}, "notes_on_the_results": {"notes": ["By their coarse meshes of k-points, the list's energies can be several meV off.", "Spins are opposed in half of the Fe–Fe pairs at 2.46 Å and in all at 2.73 Å. The spins form (100) layers 1.1 to 1.9 Å apart, two up and two down.", "This is the lowest state found from 17 collinear starts. The list's distances and energies, per Fe, are from rougher runs with fewer k-points, on the structure relaxed from parallel spins. With the two compared states relaxed and with the full k-points, this state lies 42 meV per Fe below the state that is the list's zero. The list leaves out further states, from −0.9 up.", "In its magnetic order, a distortion strains the crystal by up to 0.6% and shifts atoms by up to 0.10 Å, which is averaged out in the structure that is given."]}}